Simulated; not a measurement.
{"series": "A metal's adatom takes a ligand from the terrace and desorbs (the metal and its face: Re on Re(0001); the element that it takes: F; its other ligands, which are O atoms: 0; the atoms of that element on the cell's terrace: 1)", "what_changes": "the atoms of that element that it already has", "about": "These values are gathered from the members' own records, and the series may have further members that aren't given here. A pair of members is compared in the methods that have both. The methods disagree on it if two put it in opposite orders, each by more than any stated margin, and it's otherwise too close to tell if one is within that margin. Signs are counted likewise. A percentage is null where the mean size is within the margin. Agreement between methods doesn't show that they're right.", "quantities": [{"quantity": "the barrier to the ligand's uptake, from the lowest earlier minimum, in eV", "methods_and_checks": ["Plane-wave PAW DFT on slabs in the DFT code, with no zero-point terms. A learned potential proposed the structures, r²SCAN+rVV10 converged them, and any other method is a single point on those. This sort of step hasn't been checked against measurements. In a related check of 14 measured bonds of H, O, Cl and I atoms to metals, r²SCAN+rVV10 overbound by a mean 12% (28% in the four with a halogen), where RPBE erred by 5%. RPBE has no dispersion term, so can put a state that dispersion binds, as it does a large adsorbed molecule, far too high. The methods' agreement is therefore also counted without it. Each member's path starts from just one arrangement. So a difference of several tenths of an eV, or as much as a barrier itself, may only reflect the side from which the ligand comes, or a missed path."], "members": [{"member": "0", "note": "Its own record lists a doubt. The barrier counts from before a move of 1.8 Å to the path's start, whose own saddle wasn't located.", "r²SCAN+rVV10": 0.44, "rev-vdW-DF2": 0.3, "RPBE": 0.2}, {"member": "1", "note": "Its own record lists a doubt. The barrier counts from before a move of 1.3 Å to the path's start, whose own saddle wasn't located. ", "r²SCAN+rVV10": 0.72, "rev-vdW-DF2": 0.58, "RPBE": 0.51}, {"member": "2", "note": "Its own record lists a doubt. It counts from a form of the surface 0.15 eV below the prepared one. The barrier counts from before a move of 2.8 Å to the path's start, whose own saddle wasn't located. ", "r²SCAN+rVV10": 0.83, "rev-vdW-DF2": 0.68, "RPBE": 0.57}, {"member": "3", "note": "Its own record lists a doubt. It counts from a form of the surface 0.14 eV below the prepared one. The barrier counts from before a move of 2.8 Å to the path's start, whose own saddle wasn't located. ", "r²SCAN+rVV10": 1.04, "rev-vdW-DF2": 0.89, "RPBE": 0.85}, {"member": "4", "note": "Its own record lists a doubt. It counts from a form of the surface 0.12 eV below the prepared one. The barrier counts from before a move of 3.1 Å to the path's start, whose own saddle wasn't located. Its path ends 0.37 eV above the lowest adsorbed product found. ", "r²SCAN+rVV10": 0.87, "rev-vdW-DF2": 0.79, "RPBE": 0.88}, {"member": "5", "note": "Its own record lists a doubt. It counts from a form of the surface 0.27 eV below the prepared one. The barrier counts from before a move of 4.2 Å to the path's start, whose own saddle wasn't located. ", "r²SCAN+rVV10": 1.42, "rev-vdW-DF2": 1.16, "RPBE": 1.24}], "agreement": {"margin": 0.03, "all methods but RPBE": {"on_each_member's_sign": {"agree": 6, "disagree": 0}, "on_each_pair's_order": {"agree": 15, "disagree": 0}}, "all methods": {"on_each_member's_sign": {"agree": 6, "disagree": 0}, "on_each_pair's_order": {"agree": 14, "disagree": 0, "too_close_to_tell": 1}}, "rev-vdW-DF2 against r²SCAN+rVV10": {"on_each_member's_sign": {"agree": 6, "disagree": 0}, "on_each_pair's_order": {"agree": 15, "disagree": 0}, "mean_difference": -0.153, "mean_absolute_difference_as_percent_of_the_mean_size": 17.3, "mean_absolute_difference_in_changes_between_members_as_percent_of_their_mean_size": 15.9}, "RPBE against r²SCAN+rVV10": {"on_each_member's_sign": {"agree": 6, "disagree": 0}, "on_each_pair's_order": {"agree": 14, "disagree": 0, "too_close_to_tell": 1}, "mean_difference": -0.178, "mean_absolute_difference_as_percent_of_the_mean_size": 20.5, "mean_absolute_difference_in_changes_between_members_as_percent_of_their_mean_size": 26.3}}}, {"quantity": "the reaction energy of the ligand's uptake, to the lowest adsorbed product found, in eV", "methods_and_checks": ["Plane-wave PAW DFT on slabs in the DFT code, with no zero-point terms. A learned potential proposed the structures, r²SCAN+rVV10 converged them, and any other method is a single point on those. This sort of step hasn't been checked against measurements. In a related check of 14 measured bonds of H, O, Cl and I atoms to metals, r²SCAN+rVV10 overbound by a mean 12% (28% in the four with a halogen), where RPBE erred by 5%. RPBE has no dispersion term, so can put a state that dispersion binds, as it does a large adsorbed molecule, far too high. The methods' agreement is therefore also counted without it."], "members": [{"member": "0", "note": "Its own record lists a doubt.", "r²SCAN+rVV10": -0.98, "rev-vdW-DF2": -1.04, "RPBE": -1.33}, {"member": "1", "note": "Its own record lists a doubt.", "r²SCAN+rVV10": -0.02, "rev-vdW-DF2": -0.13, "RPBE": -0.22}, {"member": "2", "note": "Its own record lists a doubt. It counts from a form of the surface 0.15 eV below the prepared one.", "r²SCAN+rVV10": 0.2, "rev-vdW-DF2": 0.11, "RPBE": 0.11}, {"member": "3", "note": "Its own record lists a doubt. It counts from a form of the surface 0.14 eV below the prepared one.", "r²SCAN+rVV10": 0.58, "rev-vdW-DF2": 0.51, "RPBE": 0.3}, {"member": "4", "note": "Its own record lists a doubt. It counts from a form of the surface 0.12 eV below the prepared one.", "r²SCAN+rVV10": 0.34, "rev-vdW-DF2": 0.33, "RPBE": 0.44}, {"member": "5", "note": "Its own record lists a doubt. It counts from a form of the surface 0.27 eV below the prepared one.", "r²SCAN+rVV10": 1.37, "rev-vdW-DF2": 1.13, "RPBE": 1.26}], "agreement": {"margin": 0.03, "all methods but RPBE": {"on_each_member's_sign": {"agree": 5, "disagree": 0, "too_close_to_tell": 1}, "on_each_pair's_order": {"agree": 15, "disagree": 0}}, "all methods": {"on_each_member's_sign": {"agree": 5, "disagree": 0, "too_close_to_tell": 1}, "on_each_pair's_order": {"agree": 14, "disagree": 1}}, "rev-vdW-DF2 against r²SCAN+rVV10": {"on_each_member's_sign": {"agree": 5, "disagree": 0, "too_close_to_tell": 1}, "on_each_pair's_order": {"agree": 15, "disagree": 0}, "mean_difference": -0.0967, "mean_absolute_difference_as_percent_of_the_mean_size": 16.6, "mean_absolute_difference_in_changes_between_members_as_percent_of_their_mean_size": 9.6}, "RPBE against r²SCAN+rVV10": {"on_each_member's_sign": {"agree": 5, "disagree": 0, "too_close_to_tell": 1}, "on_each_pair's_order": {"agree": 14, "disagree": 1}, "mean_difference": -0.155, "mean_absolute_difference_as_percent_of_the_mean_size": 32.4, "mean_absolute_difference_in_changes_between_members_as_percent_of_their_mean_size": 21.3}}}, {"quantity": "the desorption energy of the lowest adsorbed product found, in eV", "methods_and_checks": ["Plane-wave PAW DFT on slabs in the DFT code, with no zero-point terms. A learned potential proposed the structures, r²SCAN+rVV10 converged them, and any other method is a single point on those. This sort of step hasn't been checked against measurements. In a related check of 14 measured bonds of H, O, Cl and I atoms to metals, r²SCAN+rVV10 overbound by a mean 12% (28% in the four with a halogen), where RPBE erred by 5%. RPBE has no dispersion term, so can put a state that dispersion binds, as it does a large adsorbed molecule, far too high. The methods' agreement is therefore also counted without it."], "members": [{"member": "0", "note": "Its own record lists a doubt.", "r²SCAN+rVV10": 7.14, "rev-vdW-DF2": 7.38, "RPBE": 6.44}, {"member": "1", "note": "Its own record lists a doubt.", "r²SCAN+rVV10": 5.68, "rev-vdW-DF2": 5.9, "RPBE": 4.66}, {"member": "2", "note": "Its own record lists a doubt.", "r²SCAN+rVV10": 5.13, "rev-vdW-DF2": 4.89, "RPBE": 3.67}, {"member": "3", "note": "Its own record lists a doubt.", "r²SCAN+rVV10": 4.14, "rev-vdW-DF2": 3.86, "RPBE": 2.55}, {"member": "4", "note": "Its own record lists a doubt.", "r²SCAN+rVV10": 4.01, "rev-vdW-DF2": 3.48, "RPBE": 1.92}, {"member": "5", "note": "Its own record lists a doubt.", "r²SCAN+rVV10": 2.72, "rev-vdW-DF2": 2.07, "RPBE": 0.34}], "agreement": {"margin": 0.03, "all methods but RPBE": {"on_each_member's_sign": {"agree": 6, "disagree": 0}, "on_each_pair's_order": {"agree": 15, "disagree": 0}}, "all methods": {"on_each_member's_sign": {"agree": 6, "disagree": 0}, "on_each_pair's_order": {"agree": 15, "disagree": 0}}, "rev-vdW-DF2 against r²SCAN+rVV10": {"on_each_member's_sign": {"agree": 6, "disagree": 0}, "on_each_pair's_order": {"agree": 15, "disagree": 0}, "mean_difference": -0.207, "mean_absolute_difference_as_percent_of_the_mean_size": 7.5, "mean_absolute_difference_in_changes_between_members_as_percent_of_their_mean_size": 24.0}, "RPBE against r²SCAN+rVV10": {"on_each_member's_sign": {"agree": 6, "disagree": 0}, "on_each_pair's_order": {"agree": 15, "disagree": 0}, "mean_difference": -1.54, "mean_absolute_difference_as_percent_of_the_mean_size": 32.1, "mean_absolute_difference_in_changes_between_members_as_percent_of_their_mean_size": 41.8}}}, {"quantity": "the reaction energy, to the product in the gas, in eV", "methods_and_checks": ["Plane-wave PAW DFT on slabs in the DFT code, with no zero-point terms. A learned potential proposed the structures, r²SCAN+rVV10 converged them, and any other method is a single point on those. This sort of step hasn't been checked against measurements. In a related check of 14 measured bonds of H, O, Cl and I atoms to metals, r²SCAN+rVV10 overbound by a mean 12% (28% in the four with a halogen), where RPBE erred by 5%. RPBE has no dispersion term, so can put a state that dispersion binds, as it does a large adsorbed molecule, far too high. The methods' agreement is therefore also counted without it."], "members": [{"member": "0", "note": "Its own record lists a doubt.", "r²SCAN+rVV10": 6.16, "rev-vdW-DF2": 6.33, "RPBE": 5.11}, {"member": "1", "note": "Its own record lists a doubt.", "r²SCAN+rVV10": 5.66, "rev-vdW-DF2": 5.77, "RPBE": 4.44}, {"member": "2", "note": "Its own record lists a doubt. It counts from a form of the surface 0.15 eV below the prepared one.", "r²SCAN+rVV10": 5.33, "rev-vdW-DF2": 5.01, "RPBE": 3.78}, {"member": "3", "note": "Its own record lists a doubt. It counts from a form of the surface 0.14 eV below the prepared one.", "r²SCAN+rVV10": 4.72, "rev-vdW-DF2": 4.37, "RPBE": 2.86}, {"member": "4", "note": "Its own record lists a doubt. It counts from a form of the surface 0.12 eV below the prepared one.", "r²SCAN+rVV10": 4.36, "rev-vdW-DF2": 3.82, "RPBE": 2.36}, {"member": "5", "note": "Its own record lists a doubt. It counts from a form of the surface 0.27 eV below the prepared one.", "r²SCAN+rVV10": 4.1, "rev-vdW-DF2": 3.21, "RPBE": 1.6}], "agreement": {"margin": 0.03, "all methods but RPBE": {"on_each_member's_sign": {"agree": 6, "disagree": 0}, "on_each_pair's_order": {"agree": 15, "disagree": 0}}, "all methods": {"on_each_member's_sign": {"agree": 6, "disagree": 0}, "on_each_pair's_order": {"agree": 15, "disagree": 0}}, "rev-vdW-DF2 against r²SCAN+rVV10": {"on_each_member's_sign": {"agree": 6, "disagree": 0}, "on_each_pair's_order": {"agree": 15, "disagree": 0}, "mean_difference": -0.303, "mean_absolute_difference_as_percent_of_the_mean_size": 7.8, "mean_absolute_difference_in_changes_between_members_as_percent_of_their_mean_size": 49.2}, "RPBE against r²SCAN+rVV10": {"on_each_member's_sign": {"agree": 6, "disagree": 0}, "on_each_pair's_order": {"agree": 15, "disagree": 0}, "mean_difference": -1.7, "mean_absolute_difference_as_percent_of_the_mean_size": 33.6, "mean_absolute_difference_in_changes_between_members_as_percent_of_their_mean_size": 66.8}}}]}